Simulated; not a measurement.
{"formula": "C12H8CdN2O4S", "space_group": "P-42_1m", "property": "piezoelectric response", "method": {"name": "r²SCAN+rVV10, from the Berry phases and stresses of strained cells, the Born charges and the vibrations at Γ, at 0 K, with the response to a field in r²SCAN", "program": "dft", "known_error": "In our tests of r²SCAN on three crystals like wurtzite, d₃₃ was 2 to 20% from the measured one, and a soft crystal's coefficients, or those whose electrons' and atoms' parts largely cancel, can be much further off."}, "notes": ["The remaining notes are on the crystal's structure and ground state.", "The gap in r²SCAN+rVV10 is typically 20 to 30% too narrow, by our tests."], "values": {"largest_longitudinal_e_C_per_m2": null, "largest_longitudinal_d_pC_per_N": null, "largest_shear_d_pC_per_N": null, "size_of_hydrostatic_d_pC_per_N": null, "largest_longitudinal_g_mV_m_per_N": null, "largest_thickness_coupling_k2_percent": null, "largest_shear_thickness_coupling_k2_percent": null, "largest_clamped_film_e31f_C_per_m2": null, "largest_harvesting_figure_GPa": null, "e_C_per_m2": null, "d_pC_per_N": null}, "structure": {"cell": {"a": 6.857, "c": 14.312}, "sites": [["N", "2c", 0, 0.5, 0.1275], ["N", "2c", 0, 0.5, 0.7987], ["H", "4e", 0.2128, 0.7128, 0.1341], ["H", "4e", 0.2116, 0.7116, 0.7937], ["H", "4e", 0.2222, 0.7222, 0.3075], ["H", "4e", 0.222, 0.722, 0.6183], ["Cd", "2c", 0, 0.5, 0.966], ["C", "2c", 0, 0.5, 0.322], ["C", "2c", 0, 0.5, 0.4208], ["C", "2c", 0, 0.5, 0.5055], ["C", "2c", 0, 0.5, 0.6042], ["C", "4e", 0.1191, 0.6191, 0.175], ["C", "4e", 0.1189, 0.6189, 0.7514], ["C", "4e", 0.124, 0.624, 0.2716], ["C", "4e", 0.1241, 0.6241, 0.6546], ["O", "8f", 0.0168, 0.8268, 0.9387], ["S", "2a", 0, 0, 0]], "relaxed_in": "r²SCAN+rVV10", "starting_structure": "a measured one from the Crystallography Open Database"}, "ground_state": {"method": "r²SCAN+rVV10", "program": "dft", "energy_above_hull_meV_per_atom": 310, "magnetic_order": "none"}, "notes_on_the_results": {"notes": ["No reliable coefficients were found. A vibration at Γ is imaginary, at 65i cm⁻¹, so in r²SCAN+rVV10 the crystal would distort, unless zero-point motion or heat holds it. The response to a strain is given only at a minimum. That vibration's kinetic energy is 63% O and 29% C. Moving the atoms along the vibration at 65i cm⁻¹ would lower the space group to P-4."]}, "run_times": {"this_property": ["r²SCAN+rVV10 finite-difference Γ-point phonons with their ground state (56 atoms, 32 k-points): 20 min on 16 vCPUs (Intel Xeon).", "r²SCAN DFPT permittivity and Born charges with their ground state (56 atoms, 32 k-points, further k-points of its own for the field's response): 70 s on 16 vCPUs (Intel Xeon).", "Together these used 5.5 vCPU-hours."]}}